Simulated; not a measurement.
{"film": "amorphous In–Mg–Zn oxide (In:Mg:Zn = 3:1:2)", "defect": "one added H", "series": "Added H atoms in amorphous In–Mg–Zn oxide (In:Mg:Zn = 3:1:2), from site to site", "method": "Plane-wave PAW DFT in our DFT code, at the one k-point (¼, ¼, ¼) and at the film's own fixed lattice. r²SCAN found the structures, with the middle of a smooth cutoff at 330 eV in the searches and then at 540 eV. HSE06, DD-PBE0 and HISS are single points at those structures, at 510 eV. DD-PBE0 has 1/ε∞ = 0.265 of exact exchange, by the film's calculated ε∞, and HISS is a double range-separated hybrid. An even number of electrons was relaxed without spin, and then tested for a lower magnetic state in r²SCAN, but in the hybrids only at saddles with a narrow gap. \"HSE06, relaxed\" is no single point, but has each structure converged again in HSE06. At each charge DFT relaxed starting structures about the site, and for a full shell that stayed there a learned potential proposed more. The lowest form at the site was taken, which needn't be the lowest in the cell. Where hops were searched, it then settled, step by step, into any lower minimum that it reaches with its electrons kept, either over less than 0.2 eV or, if that minimum is no hop away, by a way no higher than its lowest hop. Values are for the settled form unless they say otherwise. H was searched throughout one sphere, of radius 3.5 Å about an O, so its forms lie at different places. At +1 it's a hydroxyl. At −1 it was searched as H⁻ on metal, and separately as a hydroxyl beside two electrons that metals trap within 4.2 Å of the H, and a level takes the lower of those in each method unless it says otherwise. That second search mostly began by drawing two metals together as the O between them made way, or by making room for a lone pair on any Sn, Sb or Ge. It had no learned potential, hops or settling, so how fast its form arises is unknown, and charge 0 wasn't started from it. A formation energy has the Fermi level at the conduction edge, counts O from ½O₂ and H from ½H₂ at rest, and has Kumagai and Oba's correction for a charge's images. A level (q/q′) is the Fermi level at which those charges tie. Levels are counted from the same method's conduction edge in the perfect cell, with its atoms at rest, so a negative one is in the gap and a positive one in the band. That edge is at Γ, from a 2×2×2 mesh. Electrons that spread over more than a quarter of the atoms are the band's, and give no value. Atoms' shares and charges, lengths and harmonic wavenumbers are r²SCAN's. A free energy adds the ideal gas and three modes for each atom that comes or goes, and no other change in the film's vibrations or edges. To see whether the glass itself had relaxed, each full shell's form was undone, with any missing O put back in the best of up to 25 holes. A form one hop away wasn't, and may include such a gain. It's the end of one of the lowest few hops, and others may end lower. A metal counts as bonded to O and to H within 2.65 and 2.45 Å for In, 2.65 and 2.45 Å for Mg and 2.5 and 2.25 Å for Zn. A bond to O is broken or made if it passes that by 0.15 Å on both sides. Coordinates are in Å from the O, the vacant site, the H or the middle of two H.", "film's_making": "The film is modelled by 6 cubic and periodic cells of 162 atoms, with no surface and no hydrogen of their own. They're fully oxidised (In at +3, Mg at +2, Zn at +2), so no cation dopes them, and they have no carriers. A learned potential cooled each from a melt, at 30 K/ps from 1,900 to 700 K, at no pressure. Its cations began mixed at random, and cells so small can't show whether they would separate. 1 more of this film's cells was dropped for beginning to crystallise. r²SCAN relaxed the cells to zero pressure, though a cube keeps a shear stress, mostly of 1 to 2 GPa, and aged them: it put a vacancy (neutral, and +2) or a proton at each O, or a hydride beside each metal atom, relaxed, undid that and relaxed again, and kept forms that were over 0.04 eV lower with no O–O or metal–metal bond. A wider search can still find lower ones. A sputtered or ALD film isn't made so, and its structure may differ.", "known_errors": "A random sample of defects was repeated, across some tens of amorphous oxides of In or Sn with various other cations. At the same structures, 34 r²SCAN levels differed in VASP by 0.03 eV, and 70 formation energies by 0.05 (root mean squares; 2 and 4% of the gap). From each method's conduction edge, 136 levels lay on average 0.53 eV higher in r²SCAN than in the RPA with G₀W₀'s edge, and 0.38 higher in HSE06 (20 and 14% of G₀W₀'s gap). DD-PBE0's and HISS's differed from the RPA's by 2 and 4% of it (root mean squares), though their gaps are 19 and 23% wider. None of those was a one-electron level, or that of a hydroxyl's own search. At 16 sites in ten oxides with other cations than In, Ga and Zn, about 50% more starts were added to r²SCAN's search for a hydroxyl at −1. Fourteen kept their energy within 0.05 eV. One came out 0.09 eV higher, and one 0.74 lower, which lowers its level by about a third of r²SCAN's gap. The following tests are of the same methods in amorphous In–Ga–Zn oxides. At 34 sites r²SCAN's search was repeated with twice the effort and another seed. Of their 60 forms, 49 kept their energy within 0.05 eV. Seven came out lower, by up to 0.4 eV (about 30% of r²SCAN's gap), and four higher, by up to 0.75. Forms in five compositions were relaxed again in cells eight times as large, in r²SCAN at the lower cutoff and with no new search. Some bare vacancies then gave their electrons to the band, and fell by 0.4 to 1.5 eV (30% of r²SCAN's gap or more), so the small cell can hold forms that a film wouldn't. They were all three neutral ones whose filled level lay within 0.3 eV of the conduction edge, three of 13 from there to 0.7, and seven of nine at +1 within 0.6, but none of 13 deeper forms. With electrons kept at the defect, 39 levels moved by 0.05 eV (root mean square; 4% of that gap), and 81 formation energies by 0.06, but 20 others, in which more than five atoms move over 0.5 Å, by 0.18 (15%). Those tests were made before the hydroxyl was searched at −1. With about twice the starts its energy stayed within 0.05 eV at 17 of 24 sites, fell at six, by up to 0.3 eV (about 25% of r²SCAN's gap), and rose at one, by 0.4. A site then also starts from the whole cell's other minima, which lowered about one in eight, by a median of 0.3 eV and up to 1.2. Others may be missed by as much. In cells eight times as large, 20 forms with two electrons trapped beside one H were relaxed again too. Five of the nine whose filled level lay over r²SCAN's conduction edge or within 0.3 eV of it gave them to the band, but none of 11 deeper ones. With their electrons kept, their levels moved by 0.05 eV (root mean square; 3% of r²SCAN's gap). With the hydroxyl, 13 r²SCAN levels differed in VASP by 0.02 eV (2% of the gap), and 11 lay on average 0.57 eV over the RPA's, HSE06's 0.36 over, DD-PBE0's 0.04 under and HISS's 0.06 over (19, 12, 1 and 2% of G₀W₀'s gap). The correction for images puts its whole charge at the H, which by a model of two point charges lowers its level by about 0.02 eV.", "lab_check": "Nothing that this method gives for defects in this film has been checked against measurements. Against six measured amorphous oxides with Sn or Mg, HSE06's gaps were on average 31% too narrow, and HISS's and DD-PBE0's 12 and 15% off (root mean squares). What follows is of the same method in oxides of In, Ga and Zn alone. We found no measured thermodynamic level or formation energy of this defect in an amorphous film, so those and their trends with composition are unchecked. r²SCAN and HSE06 make H a shallow donor in crystalline ZnO, In₂O₃ and β-Ga₂O₃, as H or muonium is observed to be, while DD-PBE0 and HISS put its (+1/−1) level 0.3 eV under β-Ga₂O₃'s conduction edge. In dense amorphous InGaZnO₄ each method makes the lowest H⁺ stabler than the lowest H⁻ up to the conduction edge, in all eight cells, and in HSE06 no neutral atom was stable at any of 58 sites, as measured carriers and muons imply. A hydroxyl beside two trapped electrons, which was searched after that check, is stabler than the cell's lowest H⁺ at the edge in one of them in DD-PBE0 and HISS, and in none in r²SCAN or HSE06. With no bar set, H⁻'s filled level there (at the 50 or so sites where it stood out from the valence band) was on average 27% shallower in HSE06 than a measured state that grows with H but may be OH's, and 3 to 6% deeper in HISS and DD-PBE0. Five of hydrogen's harmonic wavenumbers in crystalline ZnO and In₂O₃ were 5.3% from measured ones in r²SCAN (root mean square, with the stretches' anharmonicity taken out), which just misses our bar of 5%. HSE06's gap of amorphous InGaZnO₄ is 21% under measured ones, and DD-PBE0's and HISS's are 8 to 9% over.", "cell": {"atoms": "In36 Mg12 Zn24 O90", "side_Å": 12.83, "film's_density_g/cm³": 5.93}, "site": "cell 6, site 144, an O that was chosen at random, apart from its cell's others", "cell's_gap_eV": {"r²SCAN": 1.14, "HSE06": 2.17, "DD-PBE0": 3.0, "HISS": 3.03, "HSE06, relaxed": 2.23}, "calculated_static_permittivity_in_the_correction": 13.3, "charges": [{"charge": "+1", "starting_structures": "53, of which 12 went to another place or bonding", "hydrogen_is": "a hydroxyl", "hydrogen": [{"nearest_O_Å": 0.991, "next_O_Å": 1.71, "between_those_O_Å": 2.67, "nearest_O's_metals": "Zn at 2.03 Å (5 O), Zn at 2.10 Å (5 O), In at 2.30 Å (6 O)", "Bader_charge_e": 0.6}], "from_the_chosen_site_Å": 1.81, "film's_change": {"furthest_move": "Mg by 0.59 Å", "move_over_0.5_Å": "1 Mg", "bonds_broken": "1 Mg–O"}, "atoms_within_3.5_Å_xyz": "H 0.00 0.00 0.00; O -0.16 -0.95 -0.22; O 0.52 1.43 0.79; Mg 2.29 0.31 0.26; Zn -1.91 -0.61 -1.19; Zn 1.11 -1.19 -1.87; Zn -0.87 0.87 2.20; O -1.66 1.30 -1.46; O 1.82 0.86 -1.64; In 0.56 -2.00 1.70; Mg -0.93 2.64 -0.12; O 2.14 -0.56 2.06; O 2.86 -1.40 -0.65; O -0.76 -0.90 3.10; O -0.47 -0.90 -3.19", "H's_wavenumbers_cm⁻¹": [3201, 1143, 972], "formation_energy_eV": {"r²SCAN": -0.99, "HSE06": -0.83, "DD-PBE0": -0.48, "HISS": -0.49, "HSE06, relaxed": -0.79}, "of_which_the_images'_correction_in_r²SCAN_eV": 0.11, "to_add_for_a_free_energy_eV": {"for its H, against 0.05 bar of H₂": {"100 °C": 0.45}}}, {"charge": "0", "searched_without": "any start from the hydroxyl beside trapped electrons, which with one electron may be a form too, and the lowest", "starting_structures": "2, of which 1 gave electrons to the conduction band", "hydrogen_is": "H on metal", "hydrogen": [{"nearest_O_Å": 2.291, "its_metals": "Zn at 1.73 Å (4 O), In at 2.31 Å (5 O), Mg at 2.44 Å (5 O)", "Bader_charge_e": -0.24}], "from_the_chosen_site_Å": 3.53, "film's_change": {"furthest_move": "O by 1.50 Å", "move_over_0.5_Å": "9 O, 3 Zn, 4 In and 1 Mg", "bonds_broken": "3 In–O, 2 Mg–O and 5 Zn–O", "bonds_made": "6 In–O, 2 Mg–O and 5 Zn–O"}, "formation_energy_eV": {"r²SCAN": 2.01, "HSE06": 2.55, "DD-PBE0": 2.58, "HISS": 2.77}}, {"charge": "−1", "searched_as": "H⁻ on metal", "starting_structures": "45, of which 6 went to another place or bonding and 17 gave electrons to the conduction band", "hydrogen_is": "H on metal", "hydrogen": [{"nearest_O_Å": 2.529, "its_metals": "Zn at 1.80 Å (4 O), In at 2.02 Å (5 O), Mg at 2.28 Å (5 O)", "Bader_charge_e": -0.53}], "from_the_chosen_site_Å": 3.44, "film's_change": {"furthest_move": "O by 1.63 Å", "move_over_0.5_Å": "10 O, 3 Zn, 4 In and 1 Mg", "bonds_broken": "3 In–O, 2 Mg–O and 5 Zn–O", "bonds_made": "6 In–O, 2 Mg–O and 4 Zn–O"}, "atoms_within_3.5_Å_xyz": "H 0.00 0.00 0.00; Zn -1.48 0.39 -0.93; In 0.65 1.88 0.36; Mg 2.21 -0.51 -0.18; O -2.36 0.17 0.90; O -0.52 2.23 -1.36; O 1.89 0.81 1.70; O 2.13 1.22 -1.22; O -0.63 -0.21 -2.69; O -1.25 -2.54 -0.55; Zn 0.18 -2.79 0.83; O 1.84 -1.91 1.34; O 1.61 -1.82 -1.74; Mg 0.99 -0.71 2.74; Zn -2.32 -1.73 1.05; Mg -1.62 1.36 2.31; O -0.89 -2.06 2.32; In 0.80 1.49 -2.84; In -0.45 -2.27 -2.42; O -0.65 2.90 1.60", "H's_wavenumbers_cm⁻¹": [1151, 1042, 754], "highest_filled_Kohn–Sham_level_with_over_8%_on_H,_where_near_or_over_the_valence_edge_eV": {"r²SCAN": -0.75, "HSE06": -1.58, "DD-PBE0": -2.39, "HISS": -2.28, "HSE06, relaxed": -1.65}, "formation_energy_eV": {"r²SCAN": 1.24, "HSE06": 1.32, "DD-PBE0": 0.96, "HISS": 1.06, "HSE06, relaxed": 1.3}, "of_which_the_images'_correction_in_r²SCAN_eV": 0.1}, {"charge": "−1", "searched_as": "a hydroxyl beside two trapped electrons", "starting_structures": "96, of which 57 gave electrons to the conduction band, 6 went to another place or bonding and 4 trapped their charge elsewhere in the film", "hydrogen_is": "a hydroxyl", "hydrogen": [{"nearest_O_Å": 0.995, "next_O_Å": 1.67, "between_those_O_Å": 2.65, "nearest_O's_metals": "Mg at 2.04 Å (5 O), Mg at 2.14 Å (6 O), In at 2.14 Å (5 O)", "Bader_charge_e": 0.6}], "trapped_electrons": {"of_the_highest_filled_level": "In with 4 O has 18% (and gains 0.50 e), In with 4 O has 18% (and gains 0.52 e)", "closest_of_those_metals": "In–In at 2.80 Å, against 3.55 in the perfect film"}, "from_the_chosen_site_Å": 2.74, "film's_change": {"furthest_move": "O by 2.30 Å", "move_over_0.5_Å": "5 O, 2 Zn, 4 In and 1 Mg", "bonds_broken": "5 In–O, 1 Mg–O and 3 Zn–O", "bonds_made": "4 In–O, 2 Mg–O and 5 Zn–O"}, "atoms_within_3.5_Å_xyz": "H 0.00 0.00 0.00; O -0.49 -0.34 -0.80; O 0.97 0.76 1.12; Zn 1.46 1.67 -0.57; Mg -1.60 -1.89 -0.06; Mg -1.92 1.20 -1.13; In 1.02 -1.30 -1.98; O -0.02 -2.54 1.04; In 0.71 -1.15 2.43; O -0.14 2.55 -1.43; O 2.49 0.16 -1.54; O -1.28 -0.31 2.65; O -1.82 2.23 0.81; In -0.60 1.70 2.48; O -3.11 -0.49 -0.11", "H's_wavenumbers_cm⁻¹": [3083, 1098, 1059], "trapped_electrons'_Kohn–Sham_level_eV": {"r²SCAN": -0.2, "HSE06": -0.73, "DD-PBE0": -1.49, "HISS": -1.2, "HSE06, relaxed": -0.83}, "formation_energy_eV": {"r²SCAN": 0.22, "HSE06": 0.0, "DD-PBE0": -0.37, "HISS": -0.3, "HSE06, relaxed": -0.04}, "of_which_the_images'_correction_in_r²SCAN_eV": 0.09, "relaxed_at_+1,_in_r²SCAN_at_the_lower_cutoff": {"over_the_form_given_at_+1_eV": 0.83, "film's_furthest_atom_from_its_first_place_Å": 2.21}}], "level_(+1/−1)_from_the_conduction_edge_eV": {"r²SCAN": 0.61, "HSE06": 0.41, "DD-PBE0": 0.06, "HISS": 0.09, "HSE06, relaxed": 0.38}, "that_level_with_each_form_at_−1_eV": {"searched as H⁻ on metal": {"r²SCAN": 1.12, "HSE06": 1.07, "DD-PBE0": 0.72, "HISS": 0.78, "HSE06, relaxed": 1.05}, "searched as a hydroxyl beside two trapped electrons": {"r²SCAN": 0.61, "HSE06": 0.41, "DD-PBE0": 0.06, "HISS": 0.09, "HSE06, relaxed": 0.38}}, "stable_charge_at_the_conduction_edge,_before_any_hop": {"r²SCAN": "+1", "HSE06": "+1", "DD-PBE0": "+1", "HISS": "+1", "HSE06, relaxed": "+1"}, "those_methods_agree_on_it": true, "notes": ["At charge 0, in relaxed HSE06, the electrons lie in the conduction band, so there is no value.", "At charge 0, the program warns of gap_may_close in relaxed HSE06.", "At charge 0, relaxing in HSE06 led to another structure, with a move of 1.6 Å, so that has no value.", "In the first form at −1, the film doesn't go back once the defect is undone, but in r²SCAN stays 0.11 eV over where it began.", "In the second form at −1, in r²SCAN, the highest filled level lies over the conduction edge or within 0.3 eV of it, so in a larger cell the band may take its electrons.", "In the second form at −1, the film doesn't go back once the defect is undone, but in r²SCAN stays 1.14 eV over where it began."], "note_on_the_runs": "A run of rough relaxations has up to four, with the time of all and the steps of the longest.", "run_times": ["rough r²SCAN relaxations of a search, in our DFT code, 58 runs (162 to 163 atoms): 57 to 2,140 s each on 4 vCPUs (AMD EPYC, AMD EPYC 9755, Intel Xeon).", "relaxations with a learned potential, and not DFT, 2 runs (163 atoms): 4 to 9 s each on one shared H100.", "r²SCAN relaxation and single point, in our DFT code, 7 runs (162 to 163 atoms): 139 to 1,027 s each on 8 vCPUs (AMD EPYC, Intel Xeon).", "single points in HSE06, DD-PBE0, HISS, with the search for lower states, in our DFT code, 3 runs (163 atoms): 687 to 2,776 s each on 16 vCPUs (AMD EPYC).", "HSE06 relaxation and single point, in our DFT code (163 atoms): 585 s on 16 vCPUs (Intel Xeon).", "r²SCAN force constants by finite differences, in our DFT code, 3 runs (163 atoms): 235 to 405 s each on 8 vCPUs (AMD EPYC, Intel Xeon).", "HSE06 relaxation and single point, in our DFT code, 4 runs (162 to 163 atoms): 24 to 65 s each on one H100.", "single points in HSE06, DD-PBE0, HISS, with the search for lower states, in our DFT code, 2 runs (162 to 163 atoms): 41 to 62 s each on one H100.", "the molecule H₂ in each method, in our DFT code (2 atoms): 104 s on one H200.", "single points in r²SCAN, HSE06, DD-PBE0, HISS, with the search for lower states, in our DFT code (162 atoms): 123 s on one H100.", "single points in HSE06, with the search for lower states, in our DFT code (162 atoms): 38 s on one H100."]}